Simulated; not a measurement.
{"formula": "Ni2CoSbO6", "space_group": "P1", "property": "magnetic ground state among collinear orders", "method": {"name": "r²SCAN+U (U = 2.4 eV on Ni and 2.3 eV on Co)", "program": "dft", "known_error": "On oxides and halides with a U in our tests, it told rightly whether a magnet has a net moment or is an antiferromagnet in 158 of 184, missed measured ordered moments by 0.3 μB on average, and gave an order to 10 of 11 that really have none. Its competing phases and elements may have used any of our builds. Put on one zero, their energies agreed within 0.13 meV per atom in nine of ten, but about one magnetic run in fifty ended in another state."}, "notes": ["The moments are spins alone, and a site's is that within a sphere whose radius is about 0.4 of its atom's shortest bond.", "A label such as Ni1 counts that element's sites, in the structure's order.", "The values with spin–orbit coupling rest on a further run, with no atom moved and the spins started along c. All the others leave it out.", "In our tests on oxides, the gap in r²SCAN with a U missed measured ones by 0.5 eV on average, and was about as often too wide as too narrow."], "caution": "Some of these results are doubtful; see the notes after them.", "structure": {"cell": {"a": 5.073, "b": 5.128, "c": 5.429, "alpha": 90.69, "beta": 117.16, "gamma": 119.72}, "sites": [["Ni", "1a", 0, 0, 0], ["Ni", "1a", 0.0108, 0.5026, 0.5168], ["Co", "1a", 0.5968, 0.7965, 0.3873], ["Sb", "1a", 0.6035, 0.2996, 0.9046], ["O", "1a", 0.1001, 0.4092, 0.1929], ["O", "1a", 0.1164, 0.1996, 0.7015], ["O", "1a", 0.5022, 0.9138, 0.6949], ["O", "1a", 0.5001, 0.0958, 0.1958], ["O", "1a", 0.7793, 0.699, 0.1957], ["O", "1a", 0.7861, 0.5869, 0.7043]], "relaxed_in": "r²SCAN+U (U = 2.4 eV on Ni and 2.3 eV on Co)", "starting_structure": "a calculated one from the Alexandria database"}, "values": {"magnetic_order": "antiferromagnetic", "kind_of_order_is_decided_in_this_method": false, "net_moment_μB_per_formula_unit": 0.0, "site_moments_μB": {"Ni1": [1.64, -1.64], "Ni2": [1.69, -1.69], "Co": [2.95, -2.95], "O1": [0.11, -0.11], "O2": [0.13, -0.13], "O3": [0.16, -0.16], "O4": [0.11, -0.11], "O5": [0.21, -0.21], "O6": [0.13, -0.13]}, "with_spin_orbit": {"sizes_of_spin_moments_μB": {"Ni": 1.66, "Co": 2.95, "O": 0.14}}, "without_it_on_the_same_k_points": {"sizes_of_spin_moments_μB": {"Ni": 1.67, "Co": 2.95, "O": 0.14}}, "list_of_orders": [{"order": "the ground state's order (spins opposed in none of the Co–Ni1 pairs at 2.82 Å, none of the Co–Ni2 pairs at 2.98 Å, none at 3.01 Å and all of the Co–Ni1 pairs at 3.45 Å)", "energy_meV_per_magnetic_atom": -28}, {"order": "spins opposed in none of the Co–Ni1 pairs at 2.82 Å, none of the Co–Ni2 pairs at 2.98 Å, all at 3.01 Å and 2/3 of the Co–Ni1 pairs at 3.45 Å", "energy_meV_per_magnetic_atom": -24}, {"order": "spins opposed in all of the Co–Ni1 pairs at 2.82 Å, none of the Co–Ni2 pairs at 2.98 Å, none at 3.01 Å and all of the Co–Ni1 pairs at 3.45 Å", "energy_meV_per_magnetic_atom": -24}, {"order": "Co opposed to Ni (spins opposed in all of the Co–Ni1 pairs at 2.82 Å, all of the Co–Ni2 pairs at 2.98 Å, all at 3.01 Å and all of the Co–Ni1 pairs at 3.45 Å)", "energy_meV_per_magnetic_atom": -17.9}, {"order": "parallel spins", "energy_meV_per_magnetic_atom": 0}]}, "ground_state": {"method": "r²SCAN+U", "program": "dft", "energy_above_hull_meV_per_atom": 65}, "notes_on_the_results": {"notes": ["By their coarse meshes of k-points, the list's energies can be several meV off.", "Spins are parallel out to 3.01 Å, and opposed in all of the Co–Ni1 pairs at 3.40 Å and in all at 3.47 Å. The spins form (001) layers 2.1 to 2.5 Å apart, two up and two down.", "This is the lowest state found from 33 collinear starts. The list's distances and energies, per Ni or Co atom, are from rougher runs with fewer k-points, on the structure relaxed from parallel spins. With the two compared states relaxed and with the full k-points, this state lies 33 meV per Ni or Co atom below parallel spins. The list leaves out further states, from −23 up.", "The electrons with a U may settle in several states, and this is the lowest that a search found in this cell."]}}